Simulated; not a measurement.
{"formula": "BiAs3Se6", "space_group": "P2_1/m", "property": "relaxed structure and formation energy", "method": {"name": "r²SCAN+rVV10", "program": "dft", "known_error": "On crystals of molecules or chains in our tests, it missed measured formation enthalpies by 0.07 eV per atom and volumes by 3% on average. Its competing phases and elements may have used one too. Put on one zero, their energies agreed within 0.13 meV per atom in nine of ten, but about one magnetic run in fifty ended in another state."}, "notes": ["The values with spin–orbit coupling rest on a further run, with no atom moved. All the others leave it out. In our tests on four compounds of Pb, formation energies lay 0.12 eV per atom below measured enthalpies on average without the coupling, and 0.03 below with it.", "The hull is built from a list of measured and predicted phases of these elements, in the same method. Most of those were relaxed by a learned potential and then loosely by DFT, which in a few left the potential's cell as it was.", "Without spin–orbit coupling, which lowers free atoms of Tl, Pb, Bi and Po, the cohesive energy is too high.", "A label such as As1 counts that element's sites, in the structure's order.", "The formation energy is relative to rhombohedral Bi, grey As and trigonal Se.", "Our list of phases has no other structure of this formula, so none was compared.", "With spin–orbit coupling a gap in r²SCAN+rVV10 is usually too narrow, so it needn't be nearer the real one than the gap without."], "caution": "Some of these results are doubtful; see the notes after them.", "values": {"formation_energy_eV_per_atom": -0.178, "energy_above_hull_meV_per_atom": 34, "cohesive_energy_eV_per_atom": 2.97, "band_gap_eV": 0.69, "gap_is_direct": false, "least_direct_gap_eV": 0.87, "density_g_per_cm3": 5.86, "volume_Å3_per_atom": 25.7, "magnetic_order": "none", "formation_energy_with_spin_orbit_eV_per_atom": -0.152, "band_gap_with_spin_orbit_eV": 0.59, "least_direct_gap_with_spin_orbit_eV": 0.74, "dimensions_of_bonding": 1, "is_polar": false, "nearest_neighbours_Å": {"As–Se": 2.4, "Bi–Se": 2.78}, "neighbours": {"Bi": "6 Se at 2.78 to 3.14 Å [2 more Se at 3.71 Å]", "As1": "6 Se at 2.57 to 2.81 Å [AsSe₆ octahedron, angles 85 to 93°]", "As2": "5 Se (1 at 2.40, 2 at 2.58 and 2 at 2.96 Å)", "As3": "5 Se (1 at 2.42, 2 at 2.53 and 2 at 3.12 Å) [AsSe₃ trigonal pyramid]", "Se1 and Se3": "3 As at 2.53 to 2.81 Å", "Se2": "2 As at 2.58 Å (96° apart) and 1 Bi at 2.87 Å", "Se4": "3 As (1 at 2.40 and 2 at 2.96 Å) and 2 Bi at 3.14 Å", "Se5": "3 As (1 at 2.42 and 2 at 2.77 Å)", "Se6": "3 Bi (2 at 2.78 and 1 at 3.08 Å) and 2 As at 3.12 Å"}, "shortest_distances_of_other_pairs_Å": {"Bi–Bi": 3.84}, "lowest_mixture_of_other_formulas": [{"formula": "As2Se3", "space_group": "P2_1/c", "share_of_atoms": 0.75, "formation_energy_eV_per_atom": -0.137, "structure_is_from": "the Materials Project"}, {"formula": "Bi2Se3", "space_group": "R-3m", "share_of_atoms": 0.25, "formation_energy_eV_per_atom": -0.439, "structure_is_from": "the Materials Project"}], "energy_above_that_mixture_meV_per_atom": 34}, "structure": {"cell": {"a": 11.719, "b": 3.839, "c": 12.047, "beta": 108.46}, "sites": [["Bi", "2e", 0.1729, 0.25, 0.5016], ["As", "2e", 0.3637, 0.25, 0.9472], ["As", "2e", 0.5997, 0.25, 0.6326], ["As", "2e", 0.9162, 0.25, 0.1572], ["Se", "2e", 0.1398, 0.25, 0.9868], ["Se", "2e", 0.2478, 0.25, 0.2969], ["Se", "2e", 0.5604, 0.25, 0.8958], ["Se", "2e", 0.6031, 0.25, 0.4345], ["Se", "2e", 0.7398, 0.25, 0.2204], ["Se", "2e", 0.9836, 0.25, 0.6299]], "relaxed_in": "r²SCAN+rVV10", "before_relaxation": {"source": "a calculated one from the Alexandria database", "space_group": "P2_1/m", "cell": {"a": 11.828, "b": 3.89, "c": 12.463, "beta": 108.3}, "sites": [["Bi", "2e", 0.1715, 0.25, 0.4942], ["As", "2e", 0.3643, 0.25, 0.9438], ["As", "2e", 0.597, 0.25, 0.6326], ["As", "2e", 0.912, 0.25, 0.1643], ["Se", "2e", 0.1397, 0.25, 0.9764], ["Se", "2e", 0.25, 0.25, 0.2974], ["Se", "2e", 0.5675, 0.25, 0.9033], ["Se", "2e", 0.6043, 0.25, 0.4397], ["Se", "2e", 0.7327, 0.25, 0.221], ["Se", "2e", 0.9882, 0.25, 0.6295]]}}, "notes_on_the_results": {"notes": ["DFT reaches this structure both by itself and after a learned potential has taken the relaxation's first steps. No distortion of lower symmetry was looked for, except any that an order of spins or orbitals brings, so the crystal may be unstable against one.", "With a gap as narrow as this crystal's, r²SCAN+rVV10 can put the wrong valley lowest, as it does in Ge.", "Through its 6 Se, Bi shares edges with 4 Bi and 4 As, and corners with 6 As. Through its 6 Se, As1 shares edges with 6 As. Through its 5 Se, As2 shares edges with 3 Bi and 4 As, and corners with 2 Bi. Through its 5 Se, As3 shares edges with 1 Bi and 4 As, and corners with 4 Bi.", "The strongest bonds, judged by their lengths, form chains, and the shortest contact between those is As–Se at 2.96 Å.", "No moments survive from a start with parallel spins.", "The band gap is indirect, from a point near k = (0.51, 0.16, −0.43) to a point near k = (0.02, 0, 0.24). The least direct gap lies at a point near k = (0, 0, 0.33). Here k is in the reciprocal axes of the conventional cell.", "Spin–orbit coupling changes the gap by at most a third, and on average narrows the direct gaps by under a third of the least one, so the bands are taken not to be inverted by it. Its band edges weren't searched for again with spin–orbit coupling, so its gap with that may be too wide.", "Spin–orbit coupling narrows the gap in r²SCAN+rVV10 little, if at all. In our tests on such compounds of Pb, Bi or Po, that gap was typically 20 to 30% narrower than HSE06's, which may itself be too wide."]}, "run_times": {"relaxation_and_ground_state": ["The learned potential PET-MAD, first guess at the structure, which DFT may not use (20 atoms): 17 s on 4 vCPUs (AMD EPYC).", "r²SCAN+rVV10 single point, 2 runs (20 atoms, 18 k-points, spin-polarised): 11 to 13 s each on 16 vCPUs (AMD EPYC).", "r²SCAN+rVV10 single point (20 atoms, 32 k-points): 28 s on 4 vCPUs (AMD EPYC).", "r²SCAN+rVV10 relaxation, 5 runs (20 atoms): from 15 s (18 k-points, 7 steps) to 40 s (42 k-points, 13 steps) on 16 vCPUs (AMD EPYC), summing to 2.0 min.", "r²SCAN+rVV10 single point with band energies, 3 runs (20 atoms, 48 k-points): from 17 s (bands at 32 k-points) to 37 s (bands at 102 k-points) on 16 vCPUs (AMD EPYC), summing to 74 s.", "r²SCAN+rVV10+SOC single point with band energies (20 atoms, 32 k-points, bands at 15 k-points): 42 s on 16 vCPUs (AMD EPYC).", "Together these used 73 vCPU-minutes."]}}